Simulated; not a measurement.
{"formula": "Tb2BiO2", "space_group": "I4/mmm", "property": "surface energy and work function", "of": {"face": "(1 0 1)", "termination": "half a plane of Bi, with O at 0.93 Å beneath it as cut"}, "method": {"name": "r²SCAN on a slab", "program": "our DFT code", "known_error": "In our r²SCAN tests, work functions were 0.2 eV too low on average and up to 0.7 (37 faces of 16 crystals), and five elements' mean surface energies within 21% of measurement; compounds' are untested."}, "notes": ["The surface stress is rough: in our test on one face of a metal, it went from 0.8 to 1.9 N/m with the mesh and the thickness.", "The cut leaves half of one plane on each side, and a face that ends in a whole plane can have very different values.", "The cut breaks 14.7 Tb–Bi (3.56 Å), 7.3 Tb–O (2.24 Å) and 7.3 Tb–Tb (3.53 Å) bonds per nm², for the two new faces together.", "The slab is bare and stoichiometric. A learned potential (PET-OMat) chose its cut and starting positions, from which r²SCAN relaxed it. A reconstruction may have been missed, and no other thickness was tried.", "The values leave out spin–orbit coupling.", "The remaining notes are on the crystal's structure and ground state.", "Tb is calculated as trivalent, with its 4f electrons held in the core, so their moment and levels are left out. Its PAW file is pslibrary's, regenerated with an added f projector that was set by agreement with VASP.", "The ground state's values with spin–orbit coupling are our DFT code's without it, plus the changes that VASP finds in r²SCAN, since our DFT code can't add it with our PAW files that hold 4f electrons in the core."], "values": {"surface_energy_J_per_m2": 0.88, "work_function_eV": 3.95, "tensile_surface_stress_averaged_over_directions_N_per_m": 0.8, "outer_atoms_move_out_from_slab_middle_A": {"Bi": -0.59}}, "structure": {"cell": {"a": 3.879, "c": 13.531}, "sites": [["Tb", "4e", 0, 0, 0.3324], ["Bi", "2a", 0, 0, 0], ["O", "4d", 0, 0.5, 0.25]], "relaxed_in": "r²SCAN", "starting_structure": "a calculated one from the Materials Project", "slab": {"atoms": 40, "thickness_A": 14.9, "surface_cell": {"a": 7.3, "b": 7.76, "gamma": 74.6}}}, "ground_state": {"method": "r²SCAN", "program": "our DFT code", "energy_above_hull_meV_per_atom": 0, "magnetic_order_without_4f_moments": "none"}, "run_times": {"this_property": ["The learned potential PET-OMat, first guess at the structure, which DFT may not use (5 atoms): 7 s on 4 vCPUs (AMD EPYC).", "The learned potential PET-OMat, screening and relaxations of candidate slabs, 3 runs (at most 112 atoms): from 30 s (1 face) to 2.8 min (12 faces) on 16 vCPUs, summing to 3.9 min.", "Our DFT code, r²SCAN relaxation in a fixed cell, 4 runs (cell with vacuum): from 27 s (20 atoms, 50 k-points, 6 steps) to 1.8 min (25 atoms, 40 k-points, 7 steps) on 16 vCPUs (Intel Xeon), summing to 4.3 min.", "Our DFT code, r²SCAN single point, 6 runs: from 34 s (20 atoms, 98 k-points, cell with vacuum) to 89 s (40 atoms, 56 k-points, cell with vacuum) on 16 vCPUs (Intel Xeon), summing to 5.5 min.", "Our DFT code, r²SCAN single point (5 atoms, 1,932 k-points): 2.0 min on 4 vCPUs (Intel Xeon).", "Together these used 3.8 vCPU-hours.", "These runs were for 4 cuts of its faces together."]}}